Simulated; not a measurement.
{"formula": "CrTa2O5N", "space_group": "Cm", "property": "band gap", "method": {"name": "HSE06, without phonons or spin–orbit coupling, but for the values that name the coupling", "program": "dft", "known_error": "In our tests on 44 magnetic insulators of 3d metals, HSE06 missed the measured gap, mostly an edge of absorption, by 0.7 eV on average, and was usually too wide."}, "notes": ["Whether the gap is direct is judged in the zone of the magnetic cell, which is twice as large as the crystal's primitive cell and folds its bands.", "Excitations within a partly filled d shell can absorb light far below this gap.", "That is with the moments along c, and is only an estimate, since a magnet's band edges may be other states in the two methods.", "The remaining notes are on the crystal's structure and ground state.", "r²SCAN+U can choose the wrong magnetic order, or give one to a crystal that really has none."], "caution": "The crystal's structure or ground state is in some doubt; see the notes after the results.", "structure": {"cell": {"a": 6.648, "b": 6.651, "c": 9.15, "beta": 90.41}, "sites": [["Cr", "2a", 0, 0, 0], ["Cr", "2a", 0.498, 0, 0.4989], ["Ta", "2a", 0.0062, 0, 0.3319], ["Ta", "2a", 0.5109, 0, 0.1547], ["Ta", "2a", 0.5158, 0, 0.8247], ["Ta", "2a", 0.9901, 0, 0.6692], ["O", "2a", 0.2983, 0, 0.3325], ["O", "2a", 0.3026, 0, 0.6658], ["O", "2a", 0.3028, 0, 0.0028], ["O", "2a", 0.6952, 0, 0.3315], ["O", "4b", 0.0006, 0.1944, 0.4976], ["O", "4b", 0.0043, 0.195, 0.8317], ["O", "4b", 0.4984, 0.3045, 0.17], ["N", "2a", 0.699, 0, 0.0002], ["N", "2a", 0.6985, 0, 0.663]], "relaxed_in": "r²SCAN+U (U = 1 eV on Cr)", "starting_structure": "a calculated one from the Alexandria database"}, "values": {"band_gap_eV": 3.21, "gap_type": "direct", "least_direct_gap_eV": 3.21, "band_gap_with_spin_orbit_eV": 3.21, "sizes_of_the_largest_moments_within_atomic_spheres_μB": {"Cr": 2.48}}, "ground_state": {"method": "r²SCAN+U", "program": "dft", "energy_above_hull_meV_per_atom": 50, "band_gap_eV": 2.16, "band_gap_with_spin_orbit_eV": 2.16, "magnetic_order": "antiferromagnetic"}, "notes_on_the_results": {"notes": ["Spin–orbit coupling doesn't change the gap in r²SCAN+U on this structure, and so is taken not to change HSE06's.", "The remaining notes are on the crystal's structure and ground state.", "Another structure of this formula, one from the Materials Project in space group Pmn2_1, lies 9 meV per atom below the crystal.", "In rougher runs, whose k-points may differ, another magnetic order lies only 1.1 meV per Cr above the one that is given, and has a gap in r²SCAN+U that is about 0.3 eV narrower."]}, "run_times": {"this_property": ["HSE06 single point with band energies (36 atoms, 20 k-points, bands at 7 k-points, spin-polarised): 4.8 min on 16 vCPUs (Intel Xeon)."]}}